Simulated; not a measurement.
{"formula": "GaAlAs2", "space_group": "P-4m2", "property": "infrared spectrum", "method": {"name": "r²SCAN, from the harmonic vibrations at Γ and the Born charges", "program": "dft", "known_error": "In our tests of r²SCAN on 200 measured infrared and Raman lines of 41 crystals, half of the frequencies were within 1.6% and nine in ten within 7%, soft ones worst, but no intensity was compared with a measurement."}, "notes": ["By symmetry, the optical modes are A1, seen in Raman spectra alone; and 2B2 + 3E, seen in both Raman and infrared spectra.", "The lines are at their harmonic, transverse frequencies. Stability away from Γ wasn't calculated. Intensities are areas, averaged over directions and for a mole of the formula as it's written. A relative one has the largest as 100, and is null where symmetry forbids the line. Brackets give the direction of the field that is absorbed. Only the main shares of the kinetic energy are given. A line with no motion named may still stretch bonds.", "The remaining notes are on the crystal's structure and ground state.", "The gap in r²SCAN is typically 20 to 30% too narrow, by our tests."], "values": {"infrared_active_lines": 5, "strongest_line_cm-1": 354, "its_intensity_km_per_mol": 488, "total_intensity_km_per_mol": 1046, "highest_polar_longitudinal_frequency_cm-1": 393, "lines": [{"frequency_cm-1": 94, "symmetry": "E (⊥ c)", "relative_intensity": 0, "raman_active": true, "kinetic_energy": "As 59%, Ga 25%, Al 16%"}, {"frequency_cm-1": 219, "symmetry": "A1", "relative_intensity": null, "raman_active": true, "kinetic_energy": "As 100%"}, {"frequency_cm-1": 249, "symmetry": "E (⊥ c)", "relative_intensity": 39, "raman_active": true, "kinetic_energy": "As 53%, Ga 46%", "motion": "stretches Ga–As"}, {"frequency_cm-1": 252, "symmetry": "B2 (∥ c)", "relative_intensity": 26, "raman_active": true, "kinetic_energy": "Ga 71%, As 28%", "motion": "stretches Ga–As"}, {"frequency_cm-1": 354, "symmetry": "E (⊥ c)", "relative_intensity": 100, "raman_active": true, "kinetic_energy": "Al 72%, As 27%", "motion": "stretches Al–As"}, {"frequency_cm-1": 374, "symmetry": "B2 (∥ c)", "relative_intensity": 49, "raman_active": true, "kinetic_energy": "Al 88%", "motion": "stretches Al–As"}]}, "structure": {"cell": {"a": 4.014, "c": 5.667}, "sites": [["Ga", "1a", 0, 0, 0], ["Al", "1c", 0.5, 0.5, 0.5], ["As", "2g", 0, 0.5, 0.2506]], "relaxed_in": "r²SCAN", "starting_structure": "a calculated one from the Open Quantum Materials Database"}, "ground_state": {"method": "r²SCAN", "program": "dft", "energy_above_hull_meV_per_atom": 4, "magnetic_order": "none"}, "notes_on_the_results": {"notes": ["The Born charges, as means over directions and each element's atoms, are 2.24 for Ga, 2.08 for Al and −2.16 for As."]}, "run_times": {"this_property": ["r²SCAN DFPT Γ-point phonons, permittivity and Born charges with their ground state (4 atoms, 150 k-points, 1,152-point k-mesh for the field's response in a reduced basis): 2.3 min on 4 vCPUs (AMD EPYC)."]}}